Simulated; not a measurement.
{"formula": "CsNa2BN2", "space_group": "I4/mmm", "property": "spin–orbit splittings at the band edges", "method": {"name": "r²SCAN with spin–orbit coupling", "program": "dft", "known_error": "In our tests on 11 semiconductors with no atom heavier than tellurium, r²SCAN's split-off energies were typically 5% under the measured ones (in Carrier and Wei, arXiv:cond-mat/0403409), while its gaps are usually too narrow, and its spin splittings have had only one test against measurement (Sakano et al., arXiv:1205.3005)."}, "notes": ["The bands, and so the gap, were made self-consistent with spin–orbit coupling, with no atom moved.", "The crystal has an inversion, which with time reversal keeps every level twofold, so no band's spins are split.", "Coordinates of k are in the reciprocal axes of the conventional cell.", "The remaining notes are on the crystal's structure and ground state.", "The gap in r²SCAN is typically 20 to 30% too narrow, by our tests."], "structure": {"cell": {"a": 4.502, "c": 9.83}, "sites": [["Cs", "2a", 0, 0, 0], ["Na", "4d", 0, 0.5, 0.25], ["B", "2b", 0, 0, 0.5], ["N", "4e", 0, 0, 0.3629]], "relaxed_in": "r²SCAN", "starting_structure": "a calculated one, made by putting other elements into a structure from the Materials Project or the Crystallography Open Database and relaxing it with the learned potential PET-OMat"}, "values": {"r²SCAN_gap_without_the_coupling_eV": 3.03, "r²SCAN_gap_with_the_coupling_eV": 3.03, "valence_top_at": "zone-boundary point k = (0, 0, 1)", "conduction_bottom_at": "Γ", "valence_spin_splitting_meV": 0, "valence_spin_splitting_coefficient_α_eV_Å": 0, "conduction_spin_splitting_meV": 0, "conduction_spin_splitting_coefficient_α_eV_Å": 0}, "ground_state": {"method": "r²SCAN", "program": "dft", "energy_above_hull_meV_per_atom": 0, "magnetic_order": "none"}, "notes_on_the_results": {"notes": ["Without the coupling, neither edge is a threefold level that lies clear of the other bands, so no split-off energy is given."]}, "run_times": {"this_property": ["r²SCAN+SOC single point with band energies (6 atoms, 5×5×5 k-mesh, with a search for the band edges over many further k-points): 3 s on 16 vCPUs (AMD EPYC)."]}}